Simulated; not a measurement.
{"formula": "AgZnGaS3", "space_group": "Cm", "property": "point defect", "of": {"defect": "F on S's site", "site": ["S", "2a", 0.4986, 0, 0.6981]}, "method": {"name": "r²SCAN supercell at one k-point, searched from several starting structures in PBEsol, corrected for its size, and set against HSE06's band edges", "program": "VASP 6.6.1, with our DFT code for the band edges and the permittivity, and pydefect 0.10.1 for the correction"}, "notes": ["F₂ is taken as no richer than at 1000 K and 1 bar, and all else is at 0 K.", "Only the nearest neighbours are listed, so longer bonds may be left out.", "The remaining notes are on the crystal's structure and ground state.", "r²SCAN puts Cu's and Ag's filled d levels too high, so such a compound's gap is typically 0.6 to 1.1 eV too narrow, and can close."], "caution": "Some of these results are doubtful; see the notes after them.", "values": {"host_band_gap_eV": 1.93, "stable_charges": [1, -1], "transition_levels": [{"charges": "+1/-1", "above_valence_band_eV": 1.53, "below_conduction_band_eV": 0.4}], "formation_energy_with_fermi_level_at_valence_band_top_eV": {"+1": 0.09, "-1": 3.15}, "formation_energy_with_fermi_level_in_mid_gap_eV": 1.05, "growth_for_these_energies": {"favours_the_defect": "most", "chemical_potentials_from_elements_at_0_K_eV": {"F": -3.56, "S": -0.8}, "in_equilibrium_with": ["the phases into which the crystal would decompose, in its place", "elemental Ag", "solid ZnS from the Materials Project", "solid AgGaS₂ from the Materials Project", "solid GaF₃ from the Materials Project", "solid ZnGa₂S₄ from the Materials Project"]}}, "structure": {"cell": {"a": 12.933, "b": 3.798, "c": 5.666, "beta": 115.86}, "sites": [["Ag", "2a", 0, 0, 0], ["Zn", "2a", 0.3326, 0, 0.3155], ["Ga", "2a", 0.6638, 0, 0.6643], ["S", "2a", 0.1777, 0, 0.4378], ["S", "2a", 0.4986, 0, 0.6981], ["S", "2a", 0.8182, 0, 0.0662]], "relaxed_in": "r²SCAN", "starting_structure": "a calculated one, made by putting other elements into a structure from the Materials Project or the Crystallography Open Database and relaxing it with the learned potential PET-OMat"}, "ground_state": {"method": "r²SCAN", "program": "our DFT code", "energy_above_hull_meV_per_atom": 22, "magnetic_order": "none"}, "notes_on_the_results": {"notes": ["Charges from +1 to −1 were calculated, in a supercell of 48 atoms whose images lie 9.5 Å apart. There, at one mean-value k-point, away from Γ, VASP relaxed 13 defect structures with PBEsol, and then, with r²SCAN, the best at each charge that the defect held. A relaxation stops, often at its first step in the second functional, once it is predicted to gain under 4 meV more in the first or 8 meV in the second, and that gain is counted. One that runs out of steps may have up to 50 meV left. The size correction (after Kumagai and Oba) uses a static permittivity of 8.6 to 9.4 by axis. Of three sites it is on the one that is lowest at a charge of +1, by 0.62 and 0.63 eV in PBEsol. Its other charges were started only there, and on another site its levels may differ.", "Aligned by the mean electrostatic potential, HSE06's valence-band top lies 0.47 eV below r²SCAN's, and its conduction-band bottom 0.21 eV above r²SCAN's, whose gap is 1.25 eV with the supercell's settings. Unless it is said below, a deep level stays put while those edges move, so its depth changes by that edge's shift.", "The level (+1/−1) takes more than one electron at once (negative U), and there the charge 0 lies 0.29 eV higher with its electron self-trapped (and its self-interaction taken out).", "At a charge of +1, it has 1 Ga at 1.88 Å and 1 Zn at 2.14 Å, where S had 1 Ga at 2.23 Å, 1 Zn at 2.29 Å and 2 Ag at 2.55 Å (of which 2 Ag are now 3.54 Å away), and lies 0.7 Å off the site. At a charge of −1, it has 1 Zn at 1.89 Å, 1 Ga at 2.29 Å and 1 Ag at 2.50 Å, where S had 1 Ga at 2.23 Å, 1 Zn at 2.29 Å and 2 Ag at 2.55 Å (of which 1 Ag is now 2.92 Å away), and lies 1.0 Å off the site, and one Ga atom has moved 0.8 Å towards the defect's site.", "These energies put the crystal 22 meV per atom above its competing phases of other formulas, which is within the functional's error, so it is taken as level with them, which narrows the chemical potentials' range or fixes them.", "These further numbers aren't settled. The distortion that traps the electron costs 1.04 eV, so that its light would peak at 0.78 eV.", "With the Fermi level at the valence-band top, the formation energy is 1.91 eV at a charge of 0. By these runs that charge is never stable."], "on_the_method": {"known_error": "Twenty donors' levels were 0.15 eV from measured ones on average, but the seven deeper than 0.1 eV were 0.4 off and the worst 1.4; formation energies were 0.5 eV off for Schottky and Frenkel pairs, nearly all in halides, and a like calculation of neutral oxygen vacancies was 0.8 eV off."}}, "run_times": {"this_property": ["Our DFT code, r²SCAN single point (6 atoms, 64 k-points): 4 s on 4 vCPUs (AMD EPYC 9R45).", "Our DFT code, HSE06 single point with band energies (6 atoms, 135 k-points, bands at 1 k-point): 69 s on 16 vCPUs (Intel Xeon).", "Our DFT code, r²SCAN single point with band energies (6 atoms, 135 k-points, bands at 4 k-points): 13 s on 4 vCPUs (Intel Xeon).", "Our DFT code, r²SCAN DFPT Γ-point phonons, permittivity and Born charges with their ground state (6 atoms, 200 k-points, 1,372-point k-mesh for the density and further k-points of its own for the field's response): 49 s on 16 vCPUs (AMD EPYC).", "pydefect, finite-size charge corrections, 15 runs: 1 to 5 s each on 4 vCPUs (AMD EPYC), summing to 31 s.", "Its runs, timed or not, include those on the perfect crystal, and any on an element, but not those behind its hull of competing phases."]}}